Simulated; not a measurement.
{"formula": "Mn17Fe12", "space_group": "I-43m", "property": "relaxed structure and formation energy", "method": {"name": "r²SCAN", "program": "dft", "known_error": "On magnetic metals in our tests, it missed measured formation enthalpies by 0.08 eV per atom and volumes by 2% on average. Its competing phases and elements may have used any of our builds. Put on one zero, their energies agreed within 0.13 meV per atom in nine of ten, but about one magnetic run in fifty ended in another state."}, "notes": ["A learned potential took the relaxation's first steps, and DFT finished it. No distortion of lower symmetry was looked for, except any that an order of spins or orbitals brings, so the crystal may be unstable against one.", "The hull is built from a list of measured and predicted phases of these elements, in the same method. Most of those were relaxed by a learned potential and then loosely by DFT, which in a few left the potential's cell as it was.", "In our tests the cohesive energies of 22 transition metals missed by 0.4 eV per atom on average, and a compound carries its elements' errors in proportion.", "The states at the Fermi level are averaged over about 0.1 eV.", "A label such as Mn1 counts that element's sites, in the structure's order.", "The formation energy is relative to antiferromagnetic δ-Mn (lower in r²SCAN than its usual form) and ferromagnetic bcc Fe.", "Our list of phases has no other structure of this formula, so none was compared.", "r²SCAN puts the magnetic metals Cr, Fe and Co too low in energy beside many of their compounds, so one that has been made can seem unstable, most of all where that element is among its competing phases. In our tests, the formation energies of CoSb, Co₂P, Zr₂Co, HfCo₂, FeGe, FeSi and Cr₃Si lay about 0.1 to 0.2 eV per atom above measured ones, but those of Pt's alloys with Cr or Fe (CrPt₃, FePt, FePt₃ and Fe₃Pt) lay about as far below.", "r²SCAN can give a metal moments that are too large, or that the real one lacks, and can choose the wrong order.", "r²SCAN's large moments on Mn made several metals' volumes over 5% too large in our tests."], "structure": {"cell": {"a": 9.133}, "sites": [["Mn", "2a", 0, 0, 0], ["Mn", "8c", 0.1786, 0.1786, 0.1786], ["Mn", "24g", 0.1416, 0.1416, 0.4571], ["Fe", "24g", 0.0914, 0.0914, 0.7238]], "relaxed_in": "r²SCAN", "before_relaxation": {"source": "a calculated one from the Alexandria database", "space_group": "I-43m", "cell": {"a": 8.613}, "sites": [["Mn", "2a", 0, 0, 0], ["Mn", "8c", 0.185, 0.185, 0.185], ["Mn", "24g", 0.1473, 0.1473, 0.4668], ["Fe", "24g", 0.0895, 0.0895, 0.717]]}}, "values": {"formation_energy_eV_per_atom": 0.112, "energy_above_hull_meV_per_atom": 112, "cohesive_energy_eV_per_atom": 3.71, "band_gap_eV": 0.0, "states_at_fermi_level_per_eV_per_atom": 0.57, "unenhanced_sommerfeld_coefficient_mJ_per_K2_per_mol_of_atoms": 1.33, "density_g_per_cm3": 6.99, "volume_Å3_per_atom": 13.13, "magnetic_order": "ferrimagnetic", "kind_of_order_is_decided_in_this_method": true, "net_moment_μB_per_formula_unit": 5.97, "dimensions_of_bonding": 3, "is_polar": false, "nearest_neighbours_Å": {"Fe–Fe": 2.36, "Mn–Fe": 2.52, "Mn–Mn": 2.59}, "neighbours": {"Mn1": "12 Fe at 2.78 Å and 4 Mn at 2.82 Å", "Mn2": "7 Mn (3 at 2.59, 1 at 2.82 and 3 at 3.08 Å) and 9 Fe (6 at 2.74 and 3 at 3.00 Å)", "Mn3": "5 Fe (1 at 2.52, 2 at 2.59 and 2 at 2.73 Å) and 8 Mn at 2.59 to 3.08 Å", "Fe": "3 Fe (1 at 2.36 and 2 at 2.39 Å) and 9 Mn at 2.52 to 3.00 Å [distorted icosahedron]"}, "lowest_mixture_of_other_formulas": [{"formula": "Mn", "share_of_atoms": 0.586}, {"formula": "Fe", "share_of_atoms": 0.414}], "energy_above_that_mixture_meV_per_atom": 112}, "run_times": {"relaxation_and_ground_state": ["The learned potential PET-OMat, first guess at the structure, which DFT may not use (29 atoms): 11 s on 4 vCPUs (Intel Xeon).", "r²SCAN single point, with its SCF unconverged (29 atoms, 3×3×3 k-mesh, spin-polarised): 6.7 min on 4 vCPUs (Intel Xeon 6975P-C).", "r²SCAN single point, with its SCF unconverged, 2 runs (29 atoms, 5×5×5 k-mesh, spin-polarised, light settings): 16 to 23 min each on 16 vCPUs (AMD EPYC).", "r²SCAN single point, 6 runs (29 atoms, spin-polarised): from 33 s to 6.1 min (both of those: 5×5×5 k-mesh, light settings) on one H100 GPU, summing to 21 min.", "r²SCAN single point (29 atoms, 5×5×5 k-mesh, spin-polarised, light settings): 14 min on 32 vCPUs (AMD EPYC).", "r²SCAN relaxation, 2 runs (29 atoms, 5×5×5 k-mesh, spin-polarised): 52 s (2 steps) and 3.0 min (8 steps) on 4 vCPUs.", "r²SCAN relaxation, 2 runs (spin-polarised, 7 steps): 7 s (29 atoms, 5×5×5 k-mesh) and 13 s (58 atoms, 48 k-points) on one H100 GPU.", "r²SCAN single point, 56 runs (spin-polarised): from 41 s to 8.7 min (both of those: 29 atoms, 5×5×5 k-mesh, light settings) on 4 vCPUs, summing to 2.8 h.", "r²SCAN single point, 17 runs (spin-polarised): from 32 s (58 atoms, 54 k-points, light settings) to 3.8 min (29 atoms, 5×5×5 k-mesh, light settings) on 16 vCPUs, summing to 33 min.", "r²SCAN single point, 9 runs (spin-polarised, light settings): from 5 s to 11 s (both of those: 29 atoms, 5×5×5 k-mesh) on one H100 GPU, summing to 65 s.", "r²SCAN single point with band energies (29 atoms, 256 k-points, bands at 39 k-points, spin-polarised): 72 s on 16 vCPUs (AMD EPYC).", "Together these used 39 vCPU-hours and 22 min of an H100."]}}